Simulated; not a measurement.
{"formula": "La5CoGa", "space_group": "C2/c", "property": "Bader charges", "method": {"name": "r²SCAN, with Bader's analysis of the density", "program": "our DFT code", "known_error": "In our tests on over 100 crystals, our DFT code's and VASP's mean charges of an element differed by 0.01 e in the median, and by about 0.3 e at most, in perchlorates, where our DFT code's match a calculation with all the electrons."}, "notes": ["Sites are numbered by element in the order of the structure's list, and are given only where an element's atoms differ by 0.05 e or more.", "A Bader charge is not an oxidation state: in a salt it's usually smaller, and in an alloy it also counts how the atoms share the space.", "Our own script averages the atoms' charges, and gives any maximum of the density on a bond between two like atoms of a non-metal or metalloid to those atoms.", "Electrons between the atoms, as in an electride, count as an atom's unless the density has a maximum there.", "The remaining notes are on the crystal's structure and ground state.", "r²SCAN puts the magnetic metals Cr, Fe and Co too low in energy beside many of their compounds, so one that has been made can seem unstable, most of all where that element is among its competing phases."], "caution": "The crystal's structure or ground state is in some doubt; see the notes after the results.", "structure": {"cell": {"a": 10.338, "b": 7.205, "c": 11.677, "beta": 105.55}, "sites": [["La", "4e", 0, 0.0412, 0.25], ["La", "8f", 0.103, 0.309, 0.5415], ["La", "8f", 0.2373, 0.2143, 0.1405], ["Co", "4a", 0, 0, 0], ["Ga", "4e", 0, 0.472, 0.25]], "relaxed_in": "r²SCAN", "starting_structure": "a calculated one from the Alexandria database"}, "values": {"mean_charges_e": {"La": 0.66, "Co": -1.63, "Ga": -1.67}, "charges_of_unlike_sites_e": {"La1": 0.61, "La2": 0.67, "La3": 0.67}, "mean_basin_volumes_Å3": {"La": 29.8, "Co": 25.4, "Ga": 35.1}}, "ground_state": {"method": "r²SCAN", "program": "our DFT code", "energy_above_hull_meV_per_atom": 99, "magnetic_order": "ferromagnetic", "kind_of_order_is_decided_in_this_method": false}, "notes_on_the_results": {"notes": ["The remaining notes are on the crystal's structure and ground state.", "DFT often gives a metal weak moments that the real one lacks, so this one's may not be real."]}, "run_times": {"this_property": ["Our DFT code, r²SCAN single point with Bader charges (14 atoms, 256 k-points, spin-polarised): 3.1 min on 16 vCPUs (Intel Xeon)."]}}